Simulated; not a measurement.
{"formula": "MnFe2O4", "space_group": "Fd-3m", "property": "relaxed structure and ground state", "method": {"name": "optB86b-vdW", "program": "VASP 6.6.1", "in_general": "The crystal is relaxed with density functional theory in VASP, a plane-wave PAW code, using optB86b-vdW, a nonlocal van der Waals functional, with spin. DFT starts from a learned potential's guess (PET-MAD or PET-OMat) where that lies near the starting structure, and from the starting structure too where the guess goes far. A few collinear magnetic orders are tried wherever a moment survives, and the relaxation keeps the starting symmetry unless such an order lowers it. All this is at 0 K, for perfectly ordered crystals, without zero-point energy, spin–orbit coupling or a Hubbard U. VASP gives the energies, forces and stresses, and our own optimiser moves the atoms and the cell, with the stress corrected for the finite cutoff.", "caveats": ["This functional's exchange is a GGA's, which makes a magnetic insulator's gap far too narrow, or closes it. In our test rev-vdW-DF2 gave NiCl₂ 1.0 eV, where HSE06 gave 4.2.", "The ground state's runs didn't search the filling of the open d or f shell, so a state of lower energy, perhaps with a gap, may have been missed.", "It is calculated as a normal spinel, with all the Mn on the tetrahedral sites. Real samples are partly inverted."]}, "notes": ["This functional's exchange is a GGA's, which makes a magnetic insulator's gap far too narrow, or closes it. In our test rev-vdW-DF2 gave NiCl₂ 1.0 eV, where HSE06 gave 4.2."], "structure": {"origin_choice": 2, "cell": {"a": 8.38}, "sites": [["Mn", "8a", 0.125, 0.125, 0.125], ["Fe", "16d", 0.5, 0.5, 0.5], ["O", "32e", 0.2549, 0.2549, 0.2549]], "relaxed_in": "optB86b-vdW", "starting_structure": "a measured one from the Crystallography Open Database", "before_relaxation": {"space_group": "Fd-3m", "origin_choice": 2, "cell": {"a": 8.498}, "sites": [["Mn", "8a", 0.125, 0.125, 0.125], ["Fe", "16d", 0.5, 0.5, 0.5], ["O", "32e", 0.2639, 0.2639, 0.2639]]}}, "values": {"volume_Å3_per_atom": 10.51, "density_g_per_cm3": 5.21, "band_gap_eV": 0.0, "magnetic_order": "ferrimagnetic", "net_spin_moment_μB_per_formula_unit": 5.0, "largest_atomic_spin_moment_μB": 3.57}, "measured": ["The calculation began from the structure of COD 1528316 (Antic et al., The Journal of Physical Chemistry B, 2004)."], "notes_on_the_results": {"notes": ["Relaxed MnFe₂O₄: space group Fd-3m, 14 atoms in the primitive cell, 10.51 Å³ per atom, 5.21 g/cm³", "Neighbours: Mn has 4 O at 1.89 Å [MnO₄ tetrahedron]. Fe has 6 O at 2.05 Å [FeO₆ octahedron]. O has 1 Mn at 1.89 Å and 3 Fe at 2.05 Å. The shortest Fe–Fe distance is 2.96 Å, Mn–Fe 3.47 Å and Mn–Mn 3.63 Å.", "Elemental Fe couldn't be calculated in optB86b-vdW, so there is no formation energy.", "Magnetism: ferrimagnetic, with a net moment of 5.00 μB per formula unit (μ₀M = 0.792 T). Spins are parallel out to 2.96 Å, and opposed in all of the Fe–Mn pairs at 3.47 Å and in none of the Mn–Mn pairs at 3.63 Å. The moments within atomic spheres, whose radii are about 0.4 of each atom's shortest bond and so grow with it, are Mn −2.99, Fe 3.57, O 0.22 μB.", "This is the lowest state found from 30 collinear starts. On one structure close to the final one, rougher runs with fewer k-points give the states these energies in meV per Mn or Fe atom, by the share of pairs that are opposed: this order (none of Fe–Fe at 2.94 Å, all of Fe–Mn at 3.45 Å and none of Mn–Mn at 3.60 Å), −249; 2/3 of Fe–Fe at 2.94 Å, half of Fe–Mn at 3.45 Å and half of Mn–Mn at 3.60 Å, −102; 2/3 of Fe–Fe at 2.94 Å, half of Fe–Mn at 3.45 Å and all of Mn–Mn at 3.60 Å, −97; parallel (1.3 μB on Fe), 0. With each relaxed and with the full k-points, this state lies 133 meV per Mn or Fe atom below parallel spins. The list leaves out further states, from −89 up.", "The Mn and Fe ions lie on a symmetry axis with their d level partly filled. Uniform strains that split it led to no clearly lower state, but no run started from a Jahn–Teller distortion that alternates from ion to ion. So optB86b-vdW could have missed a gap that needs such a distortion, or an order of the orbitals or charges.", "Band gap (optB86b-vdW): none, as the valence and conduction bands overlap, by at least 0.11 eV. The density of states at the Fermi level, averaged over about 0.1 eV, is 0.24 per eV per atom. Its spin polarisation is 100%, in favour of the minority spin. It is a half-metal: the majority spin has a gap of 2.15 eV, with the Fermi level 0.20 eV above the gap's lower edge."]}, "run_times": {"this_calculation": ["VASP, optB86b-vdW single point, 40 runs (14 atoms, spin-polarised): from 41 s (3×3×3 k-mesh, light settings) to 88 min (5×5×5 k-mesh, light settings) on 16 vCPUs, summing to 6.5 h.", "VASP, optB86b-vdW single point, 3 runs (28 atoms, 64 k-points, spin-polarised, light settings): 7.1 min to 1.7 h each on 32 vCPUs (AMD EPYC), summing to 2.1 h.", "The learned potential PET-OMat, finite-difference Hessian to precondition DFT's relaxation, 13 runs (14 atoms): 9 to 18 s each on 4 vCPUs, summing to 2.5 min.", "VASP, optB86b-vdW relaxation, 13 runs (14 atoms, spin-polarised): from 6.0 min (5×5×5 k-mesh, 5 steps) to 26 min (5×5×5 k-mesh, 10 steps) on 16 vCPUs, summing to 3.3 h.", "VASP, optB86b-vdW single point with band energies (14 atoms, 7×7×7 k-mesh, bands at 185 k-points, spin-polarised): 15 min on 16 vCPUs (AMD EPYC).", "Together these used 230 vCPU-hours."]}}